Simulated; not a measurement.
{"formula": "Pd3Pt2Ag", "space_group": "P4/mmm", "property": "orbital make-up of the electronic states", "method": {"name": "r²SCAN, with Löwdin's projections of the states", "program": "our DFT code", "known_error": "In our tests on 61 crystals, our DFT code and VASP agreed within 0.05 eV on a centre and 1 point on a share nine times in ten, but another choice of orbitals often changes a share by 10 to 60% of itself, and typically moves a centre by 0.1 eV, or by 0.3 for an early metal's d and 0.7 for a metal's p."}, "notes": ["Our DFT code projects the states on free atoms' orbitals, made orthogonal by Löwdin's method, and our own script averages over energy, so counts and shares are approximate.", "A shell's centre is the mean energy of the middle 80% of its filled states, over all its element's atoms, and its marks are the means around their 10% and 90% points. Its count includes its share of the bonds, so a formally empty shell has one too.", "Energies are from the Fermi level, and states are counted down to −12 eV. A shell may have gaps between its marks, so its centre is a mean and needn't be a level. Weight in a distant band can pull a mark far out, and the centre too.", "Densities of states are of both spins, and are converged to about 5%, except beside narrow peaks and in dips. Those at the Fermi level are averaged over about 0.1 eV, so beside a steep edge they take in its tail.", "The rest of the states lies in shells that aren't named, such as most elements' outer s, or in no orbital, as between the atoms. Most metals' empty p shells aren't projected on, so their neighbours' counts and shares take in part of that weight.", "These states are calculated without spin–orbit coupling, which would split Pt 5d."], "caution": "The crystal's structure or ground state is in some doubt; see the notes after the results.", "structure": {"cell": {"a": 2.774, "c": 11.987}, "sites": [["Pd", "1a", 0, 0, 0], ["Pd", "2g", 0, 0, 0.3276], ["Pt", "2h", 0.5, 0.5, 0.1632], ["Ag", "1d", 0.5, 0.5, 0.5]], "relaxed_in": "r²SCAN", "starting_structure": "a calculated one from the Alexandria database"}, "values": {"filled_shells": {"Pd 4d": {"electrons_per_atom": 9.3, "centre_eV": -2.52, "lower_mark_eV": -5.0, "upper_mark_eV": -0.5}, "Pt 5d": {"electrons_per_atom": 8.9, "centre_eV": -3.06, "lower_mark_eV": -5.4, "upper_mark_eV": -0.5}, "Ag 4d": {"electrons_per_atom": 9.8, "centre_eV": -4.28, "lower_mark_eV": -5.5, "upper_mark_eV": -2.3}}, "states_at_the_fermi_level_per_eV_per_atom": 1.18, "mean_states_per_eV_per_atom_in_ranges_from_the_fermi_level": {"−1.5 to 0 eV": 1.52, "−0.3 to 0 eV": 1.51, "0 to 0.3 eV": 0.87, "0 to 1.5 eV": 0.44}, "shares_at_the_fermi_level_percent": {"Pd 4d": 50, "Pt 5d": 42, "Ag 4d": 1, "the rest": 7}, "states_at_the_fermi_level_per_eV_per_atom_of_its_element": {"Pd 4d": 1.19, "Pt 5d": 1.48, "Ag 4d": 0.096}}, "ground_state": {"method": "r²SCAN", "program": "our DFT code", "energy_above_hull_meV_per_atom": 20, "magnetic_order": "ferromagnetic", "kind_of_order_is_decided_in_this_method": false}, "notes_on_the_results": {"notes": ["Within 1.5 eV of the Fermi level the density of states, per eV and atom and averaged over about 0.1 eV, is highest (1.68) at −0.40 eV. Within 1.5 eV of the Fermi level it is lowest (0.25) at +1.30 eV.", "The remaining notes are on the crystal's structure and ground state.", "The magnetic order is undecided, since the lowest states are too close to rank with confidence. DFT often gives a metal weak moments that the real one lacks, so this one's may not be real.", "Spin–orbit coupling takes the ground state's largest spin moment from 0.42 to 0.13 μB."]}, "run_times": {"this_property": ["Our DFT code, r²SCAN single point with density of states (6 atoms, 507 k-points, 3,456-point k-mesh for the density of states, spin-polarised): 25 s on 16 vCPUs (AMD EPYC)."]}}